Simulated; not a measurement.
{"formula": "Zn2NI", "space_group": "Pnma", "property": "lattice thermal conductivity", "of": {"temperature_K": 600}, "method": {"name": "the phonons' Boltzmann equation with three-phonon, four-phonon and isotope scattering, and wave-like tunnelling between branches, on forces from r²SCAN", "program": "The DFT code, phono3py 4.13 and FourPhonon 1.3, with our own scripts for the force constants", "known_error": "In our tests near 300 K, some in PBEsol, crystals that were too anharmonic for this method or had imaginary modes came out at 0.3 to 4 times the measured value."}, "notes": ["The crystal is taken as perfectly ordered, and any mixing of its elements on one kind of site, as in a solid solution, would usually lower the conductivity, and greatly if their masses differ widely.", "An element's sites are numbered in the order in which the structure lists them.", "Wavevectors q are in the reciprocal axes of the conventional cell.", "The values leave out spin–orbit coupling.", "The remaining notes are on the crystal's structure and ground state.", "The gap in r²SCAN is typically 20 to 30% too narrow, by our tests.", "With spin–orbit coupling a gap in r²SCAN is usually too narrow, so it needn't be nearer the real one than the gap without."], "caution": "Some of these results are doubtful; see the notes after them.", "structure": {"cell": {"a": 6.378, "b": 6.252, "c": 7.952}, "sites": [["Zn", "4a", 0, 0, 0], ["Zn", "4c", 0.1564, 0.25, 0.2992], ["N", "4c", 0.4434, 0.25, 0.3734], ["I", "4c", 0.4174, 0.25, 0.8827]], "relaxed_in": "r²SCAN", "starting_structure": "a calculated one from the Materials Project"}, "values": {"conductivity_W_per_m_K": null}, "ground_state": {"method": "r²SCAN", "program": "dft", "energy_above_hull_meV_per_atom": 0, "magnetic_order": "none"}, "notes_on_the_results": {"notes": ["The conductivity isn't settled, since at 600 K the calculated widths of its phonons are on average 14.2% of their frequencies, and we trust this perturbation theory only up to 8%. Without four-phonon scattering, whose calculated rates are unsure once they are so high, the mean width would be 5.7%. The fitted force constants give no imaginary phonon.", "The solution itself came to 0.90 W/(m K), as a mean over directions. That and the figures below may be far off, and count as no values. In our tests, crystals that were too anharmonic mostly came out at 0.4 to 0.9 times their measured conductivities, but CuI at 4 times. The force constants were fitted to the forces in 86 randomly displaced supercells, with Born charges found by perturbation theory with r²SCAN.", "By direction, the solution came to 0.89 W/(m K) along a, 1.04 along b and 0.78 along c.", "The heat capacity is 1.99 MJ/(m³ K). In displacements as large as classical thermal motion's, the cubic forces are 24% of the harmonic ones. The strongest bonds set that figure, which says little of a loosely held atom. Over all the modes, most of which carry little heat, the phonons' widths are on average 14.2% of their frequencies, and would be 5.7% without four-phonon scattering. Four-phonon collisions make 47% of the scattering of those that carry the heat.", "Half of the heat is carried by phonons below 217 cm⁻¹, and nine tenths below 307, in a spectrum that reaches 716 and whose widest gap runs from 346 to 543. Half is carried by free paths of over 2.5 nm, in modes that hold 4.9% of the heat capacity. Half is carried by phonons that are faster than 2.1 km/s, and half by those that live longer than 1.2 ps. These medians follow whichever modes still carry the heat, so more scattering can raise them.", "By frequency, in steps of 50 cm⁻¹ from zero, the shares of the heat are 18, 11, 5, 8, 25, 19 and 10%, with 3% above 350. By branch, counted from the lowest at each wavevector, the first 6 carry 4, 8, 2, 1, 1 and 1%, and the other 42 together 82%.", "These are the 8 modes with the largest shares of the heat on this mesh of 441 wavevectors, each with its number of equivalent wavevectors, its frequency, speed and lifetime, and their joint share: branch 2 at q = (0, 1/9, 0), ×2, 12 cm⁻¹, 2.1 km/s, 16 ps, 1.1%; branch 2 at q = (1/7, 0, 1/7), ×4, 18 cm⁻¹, 2.0 km/s, 7.9 ps, 1.1%; branch 2 at q = (0, 0, 1/7), ×2, 16 cm⁻¹, 2.6 km/s, 9.2 ps, 1.0%; branch 2 at q = (1/7, 0, 0), ×2, 19 cm⁻¹, 2.5 km/s, 5.8 ps, 0.8%; branch 2 at q = (0, 1/9, 1/7), ×4, 17 cm⁻¹, 2.2 km/s, 5.2 ps, 0.7%; branch 36 at q = (3/7, 4/9, 1/7), ×8, 274 cm⁻¹, 3.2 km/s, 1.6 ps, 0.7%; branch 1 at q = (1/7, 1/9, 1/7), ×8, 20 cm⁻¹, 2.1 km/s, 2.6 ps, 0.7%; branch 36 at q = (3/7, 4/9, 2/7), ×8, 273 cm⁻¹, 3.1 km/s, 1.4 ps, 0.6%. The modes nearest Γ also stand for the longer waves that the mesh misses, so their shares, and those of the lowest frequencies, depend on the mesh. The four-phonon rates are sampled at random, so the lifetime and share of a mode that is scattered mostly that way can be far off.", "It would be 80% higher without four-phonon scattering, 3% higher with one isotope of each element, and the same by relaxation times, which treat every collision as resisting the flow. Tunnelling between modes gives 35% of it, or 0.32 W/(m K), which is left out of the shares of the heat above. Our own correction for the longest sound waves, which phono3py's mesh samples poorly, gives 2% of the conductivity. In grains of 100 nm, whose walls scatter every phonon, it is 0.88 W/(m K), or 98% as much. That includes 0.32 W/(m K) of tunnelling, which was calculated again with the walls' scattering added to the modes' widths. Of the heat in those grains, tunnelling aside, half is carried below 217 cm⁻¹ and nine tenths below 307, and the lowest three branches carry 13%. With tunnelling, the conductivity within such a grain is 0.87 W/(m K) along a, 1.02 along b and 0.77 along c. Tunnelling isn't calculated again for the mean values without four-phonon scattering and with one isotope of each element, but is held at 0.32 W/(m K).", "By the fitted force constants, the lowest optical mode at Γ is 23 cm⁻¹, with 99% of its kinetic energy on Zn (66% on Zn1 and 33% on Zn2); and the lowest mode of the waves that double the cell, at q = (1/2, 0, 0), is 24 cm⁻¹, with 65% of its kinetic energy on Zn (65% on Zn1) and 33% on I. Under 40 cm⁻¹ the fit can be off by tens of cm⁻¹, and can hide a weak instability. A mode can be low because its atoms are heavy, so these shares needn't show which atom is held most loosely.", "At 600 K its phonons are strongly damped. Heat then also shifts their frequencies, which is left out, and can change the value by a third or more.", "A separate calculation of its harmonic spectrum, by frozen waves, found no imaginary mode at its own wavevectors."]}, "run_times": {"this_property": ["Drawing of randomly displaced supercells: 2 s on 4 vCPUs (AMD EPYC).", "r²SCAN single point, 48 runs: from 9 s (48 atoms, 4 k-points) to 2.6 min (80 atoms, 2×2×2 k-mesh) on 4 vCPUs, summing to 23 min.", "r²SCAN single point, 42 runs: from 8 s (80 atoms, 2 k-points) to 21 s (80 atoms, 4 k-points) on 16 vCPUs (AMD EPYC), summing to 9.7 min.", "r²SCAN DFPT permittivity and Born charges with their ground state (16 atoms, 54 k-points, further k-points of its own for the field's response): 4.1 min on 4 vCPUs (Intel Xeon 6975P-C).", "phono3py and FourPhonon, phonon Boltzmann transport with three-phonon scattering and randomly sampled four-phonon processes, after a fit of force constants to given forces (16 atoms, 441 three-phonon q-points): 2.7 min on 16 vCPUs (AMD EPYC).", "Together these used 5.1 vCPU-hours."]}}